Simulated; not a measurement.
{"formula": "MoSe2", "space_group": "P6_3/mmc", "property": "point defect", "of": {"defect": "Se on Mo's site"}, "method": {"name": "r²SCAN+rVV10 supercell at one k-point, searched from several starting structures in PBEsol, corrected for its size, and set against HSE06's band edges", "program": "VASP 6.6.1, with our DFT code for the band edges and the permittivity, and pydefect 0.10.1 for the correction", "known_error": "This sort of defect wasn't checked systematically, but donors' levels deeper than 0.1 eV were 0.4 eV from measured ones on average, and anion vacancies' 0.6 eV; formation energies were 0.5 eV off for Schottky and Frenkel pairs, nearly all in halides, and a like calculation of neutral oxygen vacancies was 0.8 eV off."}, "notes": ["Charges from +2 to −2 were calculated, in a supercell of 54 atoms whose images lie 9.9 Å apart. There, at one mean-value k-point, away from Γ, VASP relaxed 18 defect structures with PBEsol, and then, with r²SCAN+rVV10, the best at each charge that the defect held. A relaxation stops, often at its first step in the second functional, once it is predicted to gain under 4 meV more in the first or 8 meV in the second, and that gain is counted. One that runs out of steps may have up to 50 meV left. The size correction (after Kumagai and Oba) uses a static permittivity of 6.5 to 16.3 by axis.", "The remaining notes are on the crystal's structure and ground state.", "A real form can lie above another if it is made at high pressure or temperature. DFT can also misrank two forms, as r²SCAN puts rutile above anatase, and hcp Co above bcc."], "caution": "Some of these results are doubtful; see the notes after them.", "structure": {"cell": {"a": 3.309, "c": 13.224}, "sites": [["Mo", "2b", 0, 0, 0.25], ["Se", "4f", "1/3", "2/3", 0.1248]], "relaxed_in": "r²SCAN+rVV10", "starting_structure": "a calculated one from the Materials Project"}, "values": {"host_band_gap_eV": 1.48, "stable_charges": [0, -1, -2], "further_charges_may_be_stable": true, "transition_levels": [{"charges": "0/-1", "above_valence_band_eV": 0.74, "below_conduction_band_eV": 0.73}, {"charges": "-1/-2", "above_valence_band_eV": 1.36, "below_conduction_band_eV": 0.11}], "formation_energy_with_fermi_level_at_valence_band_top_eV": {"+2": 3.31, "+1": 3.09, "0": 2.99, "-1": 3.73, "-2": 5.09}, "formation_energy_with_fermi_level_in_mid_gap_eV": 2.99, "growth_for_these_energies": {"favours_the_defect": "most", "chemical_potentials_from_elements_at_0_K_eV": {"Se": 0.0, "Mo": -2.24}, "in_equilibrium_with": ["elemental Se"]}, "opposite_growth": {"chemical_potentials_from_elements_at_0_K_eV": {"Se": -1.12, "Mo": 0.0}, "in_equilibrium_with": ["elemental Mo"], "adds_to_formation_energy_eV": 3.37}, "unpaired_electrons": {"0": 0, "-1": 1, "-2": 0}, "capture_of_a_carrier": {"charge_before": -1, "captures": "hole", "zero_phonon_line_eV": 0.74, "relaxation_energy_eV": 0.03, "mean_phonon_energy_meV": null, "huang_rhys_factor": null, "classical_barrier_to_nonradiative_capture_eV": null, "emission_peak_if_radiative_eV": 0.71, "emission_width_at_300_K_eV": 0.09}}, "ground_state": {"method": "r²SCAN+rVV10", "program": "our DFT code", "energy_above_hull_meV_per_atom": 6, "magnetic_order": "none"}, "notes_on_the_results": {"notes": ["The perfect crystal gains by a distortion that a defect or a carrier set off in another calculation, so it is probably unstable at 0 K, and these numbers are for the undistorted form.", "Aligned by the mean electrostatic potential, HSE06's valence-band top lies 0.22 eV below r²SCAN+rVV10's, and its conduction-band bottom 0.20 eV above r²SCAN+rVV10's, whose gap is 1.05 eV with the supercell's settings. Unless it is said below, a deep level stays put while those edges move, so its depth changes by that edge's shift.", "No positive state was found to be stable in the gap (though the crossing (+1/0) lies only 0.10 eV inside the valence band).", "At a charge of 0, it has 4 Se at 2.53 Å and 2 Mo at 2.75 Å, where Mo had 6 Se at 2.53 Å, and lies 0.7 Å off the site. At a charge of −1, with one unpaired electron and 72% of the atoms' spin on two Mo, it has 4 Se at 2.52 Å and 2 Mo at 2.75 Å, where Mo had 6 Se at 2.53 Å, and lies 0.8 Å off the site. At a charge of −2, it has 4 Se at 2.53 Å and 2 Mo at 2.75 to 2.78 Å, where Mo had 6 Se at 2.53 Å, and lies 0.8 Å off the site.", "At a charge of −1 the defect can capture a hole from the valence-band top, which frees 0.74 eV. The atoms then move, by 1.2 amu^½ Å in mass-weighted distance, and give 0.03 eV to phonons, so the emission peaks at 0.71 eV. They relax too little within the cell for the phonons' energy to be told from noise, but by a classical estimate the band is 0.09 eV wide at half its height at 300 K. As it came, that energy is 26 meV, for a Huang–Rhys factor of 1.1, which is only for information. The two states' parabolas cross 4.2 eV up, which is the classical barrier to capture without light. Any error in HSE06's gap passes into these energies. With so little relaxation the barrier can't be told from noise either. In our tests in GaN, this method's emission peaks were 0.15 to 0.9 eV too low.", "That near the conduction-band bottom, and at so high a charge, (−1/−2) may not lie in the gap at all, given the error of the correction for the cell's size.", "The charge +1 would be stable if its energy weren't taken to move with the valence-band top from r²SCAN to HSE06. In our runs HSE06 gave about two thirds of such defects a positive charge, so any level near that band may be wrong, and +1 may be stable.", "At a charge of +2 and +1, where it isn't stable, the last carriers may be the band's own, which only so small a cell holds near the defect. The level (−1/−2) lies inside r²SCAN's own conduction band, and would leave the gap if it moved with that edge to HSE06's. Only the nearest neighbours are listed, so longer bonds may be left out.", "The remaining notes are on the crystal's structure and ground state.", "The crystal lies 6 meV per atom above another structure of this formula, one from the Materials Project in space group R3m.", "At its size, the gap in r²SCAN+rVV10 is typically 20 to 40% too narrow, by our tests, and can be under half the real one."]}, "run_times": {"this_property": ["Our DFT code, r²SCAN single point, 2 runs (6 atoms): 4 s (98 k-points) and 5 s (363 k-points) on 4 vCPUs (Intel Xeon).", "Our DFT code, r²SCAN single point with band energies, 4 runs (6 atoms): from 3 s (98 k-points, bands at 22 k-points) to 7 s (98 k-points, bands at 70 k-points) on 4 vCPUs, summing to 19 s.", "Our DFT code, HSE06 single point with band energies (6 atoms, 128 k-points, bands at 3 k-points): 32 s on 16 vCPUs (AMD EPYC).", "Our DFT code, r²SCAN DFPT Γ-point phonons, permittivity and Born charges with their ground state (6 atoms, 128 k-points, 128-point k-mesh for the density and further k-points of its own for the field's response): 53 s on 4 vCPUs (AMD EPYC).", "pydefect, finite-size charge corrections, 24 runs: 2 to 4 s each on 4 vCPUs, summing to 62 s.", "Its runs, timed or not, include those on the perfect crystal, and any on an element, but not those behind its hull of competing phases."]}}